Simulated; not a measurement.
{"formula": "BaGe2", "space_group": "Pnma", "property": "point defect", "of": {"defect": "Ge vacancy", "site": ["Ge", "4c", 0.422, 0.25, 0.5908]}, "method": {"name": "r²SCAN supercell at one k-point, searched from several starting structures in PBEsol, corrected for its size, and set against HSE06's band edges", "program": "VASP 6.6.1, with our DFT code for the band edges and the permittivity, and pydefect 0.10.1 for the correction", "known_error": "This sort of defect wasn't checked systematically, but donors' levels deeper than 0.1 eV were 0.4 eV from measured ones on average, and anion vacancies' 0.6 eV; formation energies were 0.5 eV off for Schottky and Frenkel pairs, nearly all in halides, and a like calculation of neutral oxygen vacancies was 0.8 eV off."}, "caution": "Some of these results are doubtful; see the notes after them.", "structure": {"cell": {"a": 9.181, "b": 6.844, "c": 11.704}, "sites": [["Ba", "4c", 0.0137, 0.25, 0.1918], ["Ba", "4c", 0.3457, 0.25, 0.9057], ["Ge", "4c", 0.1955, 0.25, 0.4608], ["Ge", "4c", 0.422, 0.25, 0.5908], ["Ge", "8d", 0.1933, 0.0647, 0.6482]], "relaxed_in": "r²SCAN", "starting_structure": "a calculated one from the Materials Project"}, "values": {"host_band_gap_eV": 0.99, "stable_charges": [2, 1, 0], "transition_levels": [{"charges": "+2/+1", "above_valence_band_eV": 0.06, "below_conduction_band_eV": 0.93}, {"charges": "+1/0", "above_valence_band_eV": 0.36, "below_conduction_band_eV": 0.63}], "formation_energy_with_fermi_level_at_valence_band_top_eV": {"+2": 0.28, "+1": 0.34, "0": 0.7, "-1": 1.71, "-2": 2.82}, "formation_energy_with_fermi_level_in_mid_gap_eV": 0.7, "growth_for_these_energies": {"favours_the_defect": "most", "chemical_potentials_from_elements_at_0_K_eV": {"Ge": -0.44}, "in_equilibrium_with": ["solid Ba₃Ge₄ from the Materials Project"]}, "opposite_growth": {"chemical_potentials_from_elements_at_0_K_eV": {"Ge": 0.0}, "in_equilibrium_with": ["elemental Ge"], "adds_to_formation_energy_eV": 0.44}, "unpaired_electrons": {"+2": 0, "+1": 1, "0": 2}, "capture_of_a_carrier": {"charge_before": 1, "captures": "electron", "zero_phonon_line_eV": 0.63, "relaxation_energy_eV": 0.16, "mean_phonon_energy_meV": 16, "huang_rhys_factor": 10.1, "classical_barrier_to_nonradiative_capture_eV": 0.34, "emission_peak_if_radiative_eV": 0.47, "emission_width_at_300_K_eV": 0.22}}, "ground_state": {"method": "r²SCAN", "program": "our DFT code", "energy_above_hull_meV_per_atom": 0, "magnetic_order": "none"}, "notes_on_the_results": {"notes": ["Charges from +2 to −2 were calculated, in a supercell of 48 atoms whose images lie 11.5 Å apart. There, at one mean-value k-point, away from Γ, VASP relaxed 14 defect structures with PBEsol, and then, with r²SCAN, the best at each charge that the defect held. A relaxation stops, often at its first step in the second functional, once it is predicted to gain under 4 meV more in the first or 8 meV in the second, and that gain is counted. One that runs out of steps may have up to 50 meV left. The size correction (after Kumagai and Oba) uses a static permittivity of 18.2 to 19.6 by axis. Of three sites it is on the one that is lowest at a charge of 0, by 0.21 and 0.52 eV in PBEsol. Its other charges were started only there, and on another site its levels may differ.", "Aligned by the mean electrostatic potential, HSE06's valence-band top lies 0.11 eV below r²SCAN's, and its conduction-band bottom 0.08 eV above r²SCAN's, whose gap is 0.80 eV with the supercell's settings. Unless it is said below, a deep level stays put while those edges move, so its depth changes by that edge's shift.", "No negative state was found to be stable in the gap (though the crossing (0/−1) lies only 0.02 eV inside the conduction band).", "At a charge of 0, with two unpaired electrons and 55% of the atoms' spin on three Ge, its 3 nearest Ge (at first 2.54 to 2.58 Å away) move by up to 0.1 Å outwards and 0.2 Å inwards. At a charge of +1, with one unpaired electron and 58% of the atoms' spin on three Ge, its 3 nearest Ge (at first 2.54 to 2.58 Å away) move by up to 0.2 Å outwards and 0.3 Å inwards. At a charge of +2, its 3 nearest Ge (at first 2.54 to 2.58 Å away) move by up to 0.2 Å outwards and 0.2 Å inwards.", "At a charge of +1 the defect can capture an electron from the conduction-band bottom, which frees 0.63 eV. The atoms then move, by 3.3 amu^½ Å in mass-weighted distance, and give 0.16 eV to phonons, so the emission peaks at 0.47 eV. Of that relaxation, 0.06 eV is the correction for the cell's size, mostly for the ions' polarisation beyond it. The motion and its forces are only those within the cell. By the forces that set off that motion, the phonons' mean energy is 16 meV, and so the Huang–Rhys factor is 10. That makes the band 0.12 eV wide at half its height in the cold, and 0.22 eV at 300 K. The two states' parabolas cross 0.34 eV up, which is the classical barrier to capture without light. Any error in HSE06's gap passes into these energies. Stiff modes rule the phonons' mean energy, so the Huang–Rhys factor is a lower bound. In our tests in GaN, this method's emission peaks were 0.15 to 0.9 eV too low.", "That near the valence-band top, and at so high a charge, (+2/+1) may not lie in the gap at all, given the error of the correction for the cell's size.", "At a charge of −1 and −2, where it isn't stable, the last carriers may be the band's own, which only so small a cell holds near the defect. The level (+2/+1) lies inside r²SCAN's own valence band, and would leave the gap if it moved with that edge to HSE06's. Each charge's spin was chosen at a k-point that splits degenerate levels, and in PBEsol unless another came close there, so a higher one may be the true one.", "The remaining notes are on the crystal's structure and ground state.", "At its size, the gap in r²SCAN is typically 20 to 40% too narrow, by our tests, and can be under half the real one."]}, "run_times": {"this_property": ["Our DFT code, r²SCAN single point (24 atoms, 18 k-points): 90 s on 4 vCPUs (AMD EPYC 7R43).", "Our DFT code, HSE06 single point with band energies (24 atoms, 18 k-points, bands at 3 k-points): 4.5 min on 32 vCPUs (AMD EPYC).", "Our DFT code, r²SCAN single point with band energies (24 atoms, 32 k-points, bands at 4 k-points): 45 s on 4 vCPUs (Intel Xeon 6975P-C).", "Our DFT code, r²SCAN DFPT Γ-point phonons, permittivity and Born charges with their ground state (24 atoms, 36 k-points, further k-points of its own for the field's response): 10 min on 16 vCPUs (AMD EPYC).", "pydefect, finite-size charge corrections, 14 runs: 2 to 3 s each on 4 vCPUs, summing to 30 s.", "Its runs, timed or not, include those on the perfect crystal, and any on an element, but not those behind its hull of competing phases."]}}